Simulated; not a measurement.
{"formula": "Pr3Os2O10", "space_group": "C2/m", "property": "relaxed structure and formation energy", "method": {"name": "r²SCAN", "program": "our DFT code", "known_error": "On compounds of trivalent lanthanides with 4f in the core in our tests, it missed measured volumes by 1.5% and five formation enthalpies by 0.1 eV per atom on average. Its competing phases and elements may have used any of our builds. Put on one zero, their energies agreed within 0.13 meV per atom in nine of ten, but about one magnetic run in fifty ended in another state."}, "notes": ["A learned potential took the relaxation's first steps, and DFT finished it. No distortion of lower symmetry was looked for, except any that an order of spins or orbitals brings, so the crystal may be unstable against one.", "The values with spin–orbit coupling rest on a further run, with no atom moved and the spins started along c. All the others leave it out. In our tests on six compounds, our DFT code and VASP differed by 0.01 eV per atom on average in the coupling's effect on the formation energy. The coupling's change in the states at the Fermi level is from a coarse mesh of k-points, which in our tests left it up to 0.06 per eV per atom off.", "The hull is built from a list of measured and predicted phases of these elements, in the same method. Most of those were relaxed by a learned potential and then loosely by DFT, which in a few left the potential's cell as it was.", "A label such as Pr1 counts that element's sites, in the structure's order.", "The formation energy is relative to double hcp Pr, hcp Os and O₂ molecules.", "Our list of phases has no other structure of this formula, so none was compared.", "Pr is calculated as trivalent, with its 4f electrons held in the core, so their moment and levels are left out. Its PAW file is pslibrary's, regenerated with an added f projector that was set by agreement with VASP.", "Holding 4f in the core leaves false steps in formation energy from one lanthanide to the next. In our tests against measurement, and relative to La₂O₃, the sesquioxides in plain r²SCAN are bound too weakly by 0.4 eV for each Pr, 0.25 for Nd and 0.1 for Sm, and too strongly by up to 0.1 for Tb to Er and 0.2 for Tm. Gd's and Lu's, with 4f in the valence, are 0.15 and 0.2 too weak on that scale. The steps are smaller in alloys. The energy above the hull mostly cancels these steps. A frozen 4f shell overstates the lanthanides' contraction.", "Without a U, r²SCAN can turn an insulating oxide or halide with moments into a metal.", "Its values with spin–orbit coupling are our DFT code's without it, plus the changes that VASP finds in r²SCAN, since our DFT code can't add it with our PAW files that hold 4f electrons in the core.", "The magnetic orders were compared without spin–orbit coupling, which is strong on Os, and can change which is lowest.", "r²SCAN can give a metal moments that are too large, or that the real one lacks, and can choose the wrong order."], "caution": "Some of these results are doubtful; see the notes after them.", "structure": {"cell": {"a": 7.84, "b": 7.889, "c": 6.958, "beta": 115.61}, "sites": [["Pr", "2a", 0, 0, 0], ["Pr", "4h", 0, 0.2561, 0.5], ["Os", "4i", 0.3673, 0, 0.8228], ["O", "4i", 0.0957, 0, 0.7164], ["O", "4i", 0.3262, 0, 0.5263], ["O", "4i", 0.3548, 0, 0.1008], ["O", "8j", 0.1395, 0.2609, 0.2136]], "relaxed_in": "r²SCAN", "before_relaxation": {"source": "a guess, made by putting other elements into another crystal's structure, and relaxing or resizing it with learned potentials", "space_group": "C2/m", "cell": {"a": 7.839, "b": 7.915, "c": 6.886, "beta": 115.94}, "sites": [["Pr", "2a", 0, 0, 0], ["Pr", "4h", 0, 0.2551, 0.5], ["Os", "4i", 0.3692, 0, 0.8211], ["O", "4i", 0.0951, 0, 0.715], ["O", "4i", 0.3285, 0, 0.5229], ["O", "4i", 0.3548, 0, 0.1002], ["O", "8j", 0.1421, 0.2583, 0.2166]]}}, "values": {"formation_energy_eV_per_atom": -2.462, "energy_above_hull_meV_per_atom": 0, "band_gap_eV": 0.0, "states_at_fermi_level_per_eV_per_atom": 0.22, "unenhanced_sommerfeld_coefficient_mJ_per_K2_per_mol_of_atoms": 0.52, "density_g_per_cm3": 8.24, "volume_Å3_per_atom": 12.93, "magnetic_order_without_4f_moments": "antiferromagnetic", "kind_of_order_is_decided_in_this_method": true, "net_moment_without_4f_moments_μB_per_formula_unit": 0.0, "formation_energy_with_spin_orbit_eV_per_atom": -2.452, "band_gap_with_spin_orbit_eV": 0.0, "states_at_fermi_level_with_spin_orbit_per_eV_per_atom": 0.23, "dimensions_of_bonding": 3, "is_polar": false, "nearest_neighbours_Å": {"Os–O": 1.9, "Pr–O": 2.39}, "neighbours": {"Pr1": "8 O (2 at 2.39, 4 at 2.50 and 2 at 2.56 Å) [PrO₈ cube; 2 more O at 3.44 Å]", "Pr2": "8 O at 2.41 to 2.67 Å [4 more O at 3.16 to 3.20 Å]", "Os": "6 O at 1.90 to 2.01 Å and 1 Os at 2.44 Å [OsO₆ octahedron, angles 82 to 104°]", "O1 and O4": "1 Os at 1.90 to 1.93 Å and 3 Pr at 2.39 to 2.67 Å", "O2": "1 Os at 1.95 Å and 2 Pr at 2.41 Å", "O3": "2 Os at 1.98 and 2.01 Å (76° apart) and 1 Pr at 2.56 Å"}, "shortest_distances_of_other_pairs_Å": {"Pr–Os": 3.44, "Pr–Pr": 3.85}, "lowest_mixture_of_other_formulas": [{"formula": "Pr3Os2O9", "space_group": "P-1", "share_of_atoms": 0.622, "formation_energy_eV_per_atom": -2.546, "structure_is_by_analogy": true}, {"formula": "Pr3OsO8", "space_group": "P2_1/c", "share_of_atoms": 0.267, "formation_energy_eV_per_atom": -2.736, "structure_is_by_analogy": true}, {"formula": "OsO4", "space_group": "C2/c", "share_of_atoms": 0.111, "formation_energy_eV_per_atom": -1.023, "structure_is_from": "the Materials Project"}], "energy_above_that_mixture_meV_per_atom": -35}, "notes_on_the_results": {"notes": ["The states at the Fermi level are averaged over about 0.1 eV. Its bands overlap so little that this average may be what gives it most of them, so they and the Sommerfeld coefficient are only rough.", "Through its 8 O, Pr1 shares edges with 4 Pr and 2 Os, and corners with 4 Pr and 6 Os. Through its 8 O, Pr2 shares edges with 6 Pr and 4 Os, and corners with 2 Pr. Through its 6 O, Os shares edges with 5 Pr and 1 Os, and corners with 3 Pr.", "The relaxed crystal is itself among the listed phases, one built by analogy with a form of La₃Os₂O₁₀.", "It has no gap, as the valence and conduction bands overlap, by at least 0.04 eV.", "In VASP's r²SCAN it has no gap with spin–orbit coupling, as the valence and conduction bands overlap by at least 0.03 eV. Without it there is none, as they overlap by at least 0.04 eV. The two overlaps come from different k-points, so a change in them needn't all be the coupling's."]}, "run_times": {"relaxation_and_ground_state": ["The learned potential PET-OMat, first guess at the structure, which DFT may not use (15 atoms): 12 s on 4 vCPUs (AMD EPYC).", "Our DFT code, r²SCAN single point, 7 runs (15 atoms): from 15 s (96 k-points, light settings) to 79 s (96 k-points, spin-polarised, light settings) on 4 vCPUs (Intel Xeon), summing to 3.5 min.", "Our DFT code, r²SCAN single point, 16 runs (spin-polarised): from 7 s (30 atoms, 48 k-points, light settings) to 2.3 min (30 atoms, 288 k-points) on 16 vCPUs, summing to 11 min.", "Our DFT code, r²SCAN relaxation, 5 runs (spin-polarised): from 24 s (30 atoms, 105 k-points, 7 steps) to 1.9 min (30 atoms, 120 k-points, 7 steps) on 16 vCPUs, summing to 5.6 min.", "Our DFT code, r²SCAN single point with band energies, 3 runs (30 atoms, 288 k-points, spin-polarised): from 1.8 min (bands at 30 k-points) to 3.3 min (bands at 54 k-points) on 16 vCPUs (Intel Xeon), summing to 8.1 min."]}}